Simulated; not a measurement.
{"formula": "InGa2As3", "space_group": "Cc", "property": "refractive index and optical absorption", "method": {"name": "r²SCAN+rVV10 by independent particles, moved to HSE06's gap, without excitons, local fields, phonons or spin–orbit coupling", "program": "dft", "known_error": "In our tests on 54 crystals with direct gaps over 1.2 eV, it missed the refractive index measured below the gap by 3% on average, while Abbe numbers were about a quarter too high, and absorption near the edge was often only half the measured."}, "notes": ["The onsets share the error of HSE06's gap. In our tests on 150 semiconductors to which it gave 1 to 4 eV, HSE06 missed the measured gap by 0.3 eV on average, and was up to about 1 eV too narrow in ionic ones."], "caution": "Some of these results are doubtful; see the notes after them.", "structure": {"cell": {"a": 7.085, "b": 12.295, "c": 7.073, "beta": 109.27}, "sites": [["In", "4a", 0, 0.086, 0], ["Ga", "4a", 0.0003, 0.417, -0.0001], ["Ga", "4a", 0.4992, 0.246, -0.0006], ["As", "4a", 0.364, 0.4071, 0.1102], ["As", "4a", 0.3675, 0.2399, 0.6302], ["As", "4a", 0.3918, 0.0817, 0.1321]], "relaxed_in": "r²SCAN+rVV10", "starting_structure": "a calculated one from the Alexandria database"}, "values": {"refractive_index_at_long_wavelengths": 3.33, "electronic_permittivity": 11.1, "refractive_index_at_589_nm": 3.82, "refractive_index_at_589_nm_by_polarisation": {"at 21° from c": 3.81, "along b": 3.81, "at 40° from a": 3.82}, "birefringence_at_long_wavelengths": 0.011, "birefringence_at_589_nm": 0.011, "abbe_number": null, "onset_of_direct_absorption_at_1_per_μm_eV": 1.08, "onset_above_band_gap_eV": 0.07, "onset_of_direct_absorption_at_10_per_μm_eV": 2.4, "direct_absorption_at_589_nm_per_μm": 6.3, "efficiency_of_an_ideal_solar_cell_0.5_μm_thick_by_direct_absorption_percent": 28.8}, "ground_state": {"method": "r²SCAN+rVV10", "program": "dft", "energy_above_hull_meV_per_atom": 11, "magnetic_order": "none"}, "notes_on_the_results": {"notes": ["Every transition is moved up by 0.37 eV, which makes the least direct gap 1.01 eV, as in HSE06. That is also its band gap.", "The transition across r²SCAN+rVV10's least direct gap, at Γ, is allowed: its Kane energy 2|p|²/m is 16.88 eV, as a mean over polarisations. That is summed over the 3 transitions within about 0.03 eV of the lowest.", "The polarisations' onsets lie close together: their spread, from where one reaches 1 per μm to where all do, is 0.03 eV.", "Up to 8 eV, the mean ε₂, smoothed, has peaks of 13 at 2.9 eV and 26 at 4.8 eV.", "Light of 589 nm lies above the direct gap, so the index there is the real part of a complex one, which we haven't tested and which can change fast with the wavelength. The mean index rises by 0.6056 from 656 to 486 nm, for an Abbe number of 4.7, which doesn't count, since the crystal absorbs at or near those wavelengths.", "Sunlight (AM1.5G) offers 47.6 mA/cm² above the band gap of 1.01 eV, of which a film 500 nm thick on a mirror, with no reflection at its front, absorbs 43.4. With only the radiative loss of a perfect absorber with that gap, a film's efficiency would be 28.8%.", "Spin–orbit coupling, which is left out, narrows the band gap by 0.10 eV, and may move the onsets by as much.", "The remaining notes are on the crystal's structure and ground state.", "At its size, the gap in r²SCAN+rVV10 is typically 20 to 40% too narrow, by our tests, and can be under half the real one."]}, "run_times": {"this_property": ["HSE06 single point with band energies (12 atoms, 4×4×4 k-mesh, bands at 2 k-points): 58 s on 16 vCPUs (AMD EPYC).", "r²SCAN+rVV10 single point with independent-particle optics, 2 runs (12 atoms, 5×5×5 k-mesh): 30 s (1 k-point for the optics, 19 empty bands) and 6.8 min (54 empty bands) on 16 vCPUs (AMD EPYC).", "Together these used 2.2 vCPU-hours."]}}